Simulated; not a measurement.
{"formula": "K2CO3", "space_group": "C2/c", "property": "point defect", "of": {"defect": "Ba on K's site", "site": ["K", "4e", 0, 0.3344, 0.25]}, "method": {"name": "HSE06 supercell at one k-point, with the atoms held where r²SCAN left them after a search in PBEsol, and corrected for its size", "program": "VASP 6.6.1, with our DFT code for the band gap and the permittivities, and pydefect 0.10.1 for the correction"}, "notes": ["Charges from +1 to −1 were calculated, in a supercell of 60 atoms whose images lie 9.5 Å apart. There, at one mean-value k-point, away from Γ, VASP relaxed twelve defect structures with PBEsol, and then, with r²SCAN, the best at each charge that the defect held. A relaxation stops, often at its first step in the second functional, once it is predicted to gain under 4 meV more in the first or 8 meV in the second, and that gain is counted. One that runs out of steps may have up to 50 meV left. The size correction (after Kumagai and Oba) uses a static permittivity of 5.9 to 7.9 by axis. Of two sites it is on the one that is lowest at a charge of +1, by 0.36 eV in PBEsol. Its other charges were started only there, and on another site its levels may differ.", "Only the nearest neighbours are listed, so longer bonds may be left out.", "The remaining notes are on the crystal's structure and ground state.", "The gap in r²SCAN is typically 20 to 30% too narrow, by our tests."], "caution": "Some of these results are doubtful; see the notes after them.", "values": {"host_band_gap_eV": 5.79, "stable_charges": [1, 0], "further_charges_may_be_stable": true, "transition_levels": [{"charges": "+1/0", "above_valence_band_eV": null, "below_conduction_band_eV": null}]}, "structure": {"cell": {"a": 5.592, "b": 10.033, "c": 6.752, "beta": 100.83}, "sites": [["K", "4a", 0, 0, 0], ["K", "4e", 0, 0.3344, 0.25], ["C", "4e", 0, 0.6681, 0.25], ["O", "4e", 0, 0.7969, 0.25], ["O", "8f", 0.1719, 0.3959, 0.6872]], "relaxed_in": "r²SCAN", "starting_structure": "a calculated one from the Materials Project"}, "ground_state": {"method": "r²SCAN", "program": "our DFT code", "energy_above_hull_meV_per_atom": 0, "magnetic_order": "none"}, "notes_on_the_results": {"notes": ["VASP then ran HSE06 on two of the defect's structures and on the perfect cell, with the atoms held. Those are the states that were stable in r²SCAN or might become so, and the hybrid hasn't tested any other charge. The valence-band top is the perfect cell's highest level, moved by r²SCAN's step from its k-point to the true top, and the gap of 5.8 eV is HSE06's by our DFT code.", "As the Fermi level rises through the gap, the defect's charge goes from +1 to 0. (+1/0) isn't settled: at a charge of 0, the study in r²SCAN, with self-interaction taken out, traps its electron, and the hybrid binds it less than that study does, and by under 0.6 eV if at all, on a structure from that study. It isn't known whether the defect can turn negative.", "Counting from the valence-band top, the study from r²SCAN's energies, in the same gap, has (+1/0) at 3.84 eV. That study's energy at a charge of 0 isn't plain r²SCAN's, whose self-interaction tends to spread a carrier. The trapped electron's energy is taken from its orbital, as calculated in the same structure without that carrier. Not all of that study's levels are settled.", "At a charge of +1, it has 8 O at 2.78 to 2.84 Å, 5 C at 3.21 to 3.27 Å and 2 K at 3.56 Å, where K had 8 O at 2.82 to 2.99 Å, 5 C at 3.26 to 3.38 Å and 2 K at 3.41 Å.", "With self-interaction taken out, the study in r²SCAN traps an electron 1.95 eV from the conduction-band bottom, at a charge of 0. Methods can differ by half an eV or more on such a carrier, even on one structure.", "These further numbers aren't settled. A state at a charge of 0 isn't counted, since a carrier is bound less than in r²SCAN with its self-interaction taken out. If it is counted, then by HSE06's own states, at +1 and 0, (+1/0) lies 0.50 eV below the conduction-band bottom.", "No starting structure put a second electron into the first one's distortion, so a state with two may lie lower than any here, which would deepen its level or add one.", "HSE06 often makes so wide a gap too narrow, by a few tenths of an eV or, in the widest, by over 2 eV, so levels may lie further from one edge or both than is given, and one just inside the true gap may be missed.", "Another form of this crystal is 2 meV per atom lower, so this one may be unstable to a distortion that this supercell can't hold."], "on_the_method": {"known_error": "Twenty donors' levels were 0.13 eV from measured ones on average, but the eight deeper than 0.1 eV were 0.3 off and the worst 1.2."}}, "run_times": {"this_property": ["Our DFT code, r²SCAN single point (12 atoms, 48 k-points): 5 s on 4 vCPUs (AMD EPYC).", "Our DFT code, HSE06 single point with band energies (12 atoms, 30 k-points, bands at 1 k-point): 27 s on 16 vCPUs (AMD EPYC).", "Our DFT code, r²SCAN single point with band energies (12 atoms, 108 k-points, bands at 4 k-points): 6 s on 4 vCPUs (AMD EPYC).", "Our DFT code, r²SCAN DFPT Γ-point phonons, permittivity and Born charges with their ground state (12 atoms, 48 k-points, further k-points of its own for the field's response): 20 s on 16 vCPUs (AMD EPYC).", "pydefect, finite-size charge corrections, 19 runs: 2 to 3 s each on 4 vCPUs (AMD EPYC), summing to 49 s.", "Its runs, timed or not, include those on the perfect crystal, and the semilocal search for the defect's structures."]}}